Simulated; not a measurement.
{"formula": "TaW3", "space_group": "R-3m", "property": "plasma frequency and Fermi velocity", "method": {"name": "r²SCAN", "program": "The DFT code and BoltzTraP2 26.3.1", "known_error": "In our tests on 28 metals, its plasma frequencies missed the measured ones by 13% in the median and were mostly too high, most of all in the magnets Fe and FeSn, at 1.7 and 2.6 times the measured."}, "notes": ["BoltzTraP2 interpolated the bands from 2613 irreducible k-points. The sums over the Fermi surface are at 300 K, without spin–orbit coupling. The plasma frequency is Drude's, unscreened. All electrons are taken to have one mean free path λ, which isn't calculated. Correlations that make electrons heavier are left out."], "caution": "The crystal's structure or ground state is in some doubt; see the notes after the results.", "structure": {"cell": {"a": 9.03, "c": 2.771}, "sites": [["Ta", "3a", 0, 0, 0], ["W", "9e", 0.5, 0, 0]], "relaxed_in": "r²SCAN", "starting_structure": "a calculated one from the Alexandria database"}, "values": {"plasma_frequency_eV": 6.33, "rms_fermi_velocity_1e5_m_per_s": 8.46, "resistivity_times_mean_free_path_1e-16_ohm_m2": 11.6, "lowest_plasma_frequency_eV": 6.17, "highest_plasma_frequency_eV": 6.63, "resistivity_times_mean_free_path_along_best_axis_1e-16_ohm_m2": 10.3, "resistivity_times_mean_free_path_along_worst_axis_1e-16_ohm_m2": 12.3}, "ground_state": {"method": "r²SCAN", "program": "dft", "energy_above_hull_meV_per_atom": 21, "magnetic_order": "none"}, "notes_on_the_results": {"notes": ["The plasma frequency is 6.17 eV in the ab plane and 6.63 along c, with a root mean square of 6.33.", "The resistivity times λ is 12.3 × 10⁻¹⁶ Ω m² in the ab plane and 10.3 along c, with a harmonic mean of 11.6.", "The remaining notes are on the crystal's structure and ground state.", "Another structure of this formula, one from OQMD in space group Immm, lies 16 meV per atom below the crystal."]}, "run_times": {"this_property": ["r²SCAN single point with band energies, 5 runs (4 atoms, 686 k-points): from 10 s (bands at 143 k-points) to 16 s (bands at 371 k-points) on 4 vCPUs (AMD EPYC), summing to 64 s.", "r²SCAN single point with band energies, 3 runs (4 atoms, 686 k-points): from 6 s (bands at 1,306 k-points) to 8 s (bands at 1,307 k-points) on 16 vCPUs (AMD EPYC), summing to 21 s.", "BoltzTraP2, band interpolation and Boltzmann transport, 4 runs (4 atoms, 7 bands): from 12 s (143 irreducible k-points) to 48 s (2,613 irreducible k-points) on 4 vCPUs (Intel Xeon), summing to 88 s.", "Together these used 16 vCPU-minutes."]}}